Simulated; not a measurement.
{"series": "Permittivity and gap: anatase TiO₂ with n times 1 Mg for Ti and 2 interstitial H, in the lowest arrangement found, stress-free", "what_changes": "the share", "about": "These values are gathered from the members' own records, and the series may have further members that aren't given here. A pair of members is compared in the methods that have both. The methods disagree on it if two put it in opposite orders, each by more than any stated margin, and it's otherwise too close to tell if one is within that margin. Signs are counted likewise. A percentage is null where the mean size is within the margin. Agreement between methods doesn't show that they're right.", "quantities": [{"quantity": "1000 over the mean static permittivity", "methods_and_checks": [{"for": ["n = 0"], "about": "DFT in VASP at 0 K, in small ordered cells, from structures that the learned potential PET-MAD proposed. Each functional has its own relaxations. A ferroelectric cell's permittivity is that of one frozen domain. So a dopant or strain that makes it more polar can lower it here, and yet raise it at room temperature, by bringing the Curie point nearer. No such permittivity has a check against measurements. Of the checks against measurements that bear on such cells, r²SCAN+rVV10 passed 1 and missed 2, as the members' records say."}, {"for": ["n = 1 in 16 formula units, Ti₁₅MgH₂O₃₂", "n = 1 in 8 formula units, Ti₇MgH₂O₁₆"], "about": "DFT in VASP at 0 K, in small ordered cells, from structures that the learned potential PET-MAD proposed. Each functional has its own relaxations. A ferroelectric cell's permittivity is that of one frozen domain. So a dopant or strain that makes it more polar can lower it here, and yet raise it at room temperature, by bringing the Curie point nearer. No such permittivity has a check against measurements. Of the checks against measurements that bear on such cells, r²SCAN+rVV10 passed 1 and missed 3, as the members' records say. It missed the check of changes with doping and alloying. A doped cell is one arrangement in one shape of cell, either of which can decide the sign of a change."}], "members": [{"member": "n = 0", "r²SCAN+rVV10": 21.0, "PBEsol": 19.3, "LDA": 22.4}, {"member": "n = 1 in 16 formula units, Ti₁₅MgH₂O₃₂", "note": "By formal charges, its ions' shifts give a polarisation in µC/cm² of 2.3 in r²SCAN+rVV10, 2.1 in PBEsol and 2 in the LDA.", "r²SCAN+rVV10": 21.5, "PBEsol": 19.9, "LDA": 25.0}, {"member": "n = 1 in 8 formula units, Ti₇MgH₂O₁₆", "note": "By formal charges, its ions' shifts give a polarisation in µC/cm² of 3.5 in r²SCAN+rVV10, 3.3 in PBEsol and 3.5 in the LDA.", "r²SCAN+rVV10": 20.1, "PBEsol": 19.2, "LDA": 26.5}], "agreement": {"margin": 0.4, "all methods": {"on_each_member's_sign": {"agree": 3, "disagree": 0}, "on_each_pair's_order": {"agree": 1, "disagree": 2}}, "PBEsol against r²SCAN+rVV10": {"on_each_member's_sign": {"agree": 3, "disagree": 0}, "on_each_pair's_order": {"agree": 2, "disagree": 0, "too_close_to_tell": 1}, "mean_difference": -1.4, "mean_absolute_difference_as_percent_of_the_mean_size": 6.7, "mean_absolute_difference_in_changes_between_members_as_percent_of_their_mean_size": 57.1}, "LDA against r²SCAN+rVV10": {"on_each_member's_sign": {"agree": 3, "disagree": 0}, "on_each_pair's_order": {"agree": 1, "disagree": 2}, "mean_difference": 3.77, "mean_absolute_difference_as_percent_of_the_mean_size": 18.1, "mean_absolute_difference_in_changes_between_members_as_percent_of_their_mean_size": 357.1}}}, {"quantity": "the permittivity between fields of ±1 MV/cm along the most polarisable axis", "methods_and_checks": [{"for": ["n = 0"], "about": "DFT in VASP at 0 K, in small ordered cells, from structures that the learned potential PET-MAD proposed. Each functional has its own relaxations. Of the checks against measurements that bear on such cells, r²SCAN+rVV10 passed none and missed 1, as the members' records say."}, {"for": ["n = 1 in 16 formula units, Ti₁₅MgH₂O₃₂", "n = 1 in 8 formula units, Ti₇MgH₂O₁₆"], "about": "DFT in VASP at 0 K, in small ordered cells, from structures that the learned potential PET-MAD proposed. Each functional has its own relaxations. Of the checks against measurements that bear on such cells, r²SCAN+rVV10 passed none and missed 1, as the members' records say. A doped cell is one arrangement in one shape of cell, either of which can decide the sign of a change."}], "members": [{"member": "n = 0", "r²SCAN+rVV10": 57.3, "PBEsol": 62.6, "LDA": 53.1}, {"member": "n = 1 in 16 formula units, Ti₁₅MgH₂O₃₂", "r²SCAN+rVV10": 57.8, "PBEsol": 62.2, "LDA": 48.8}, {"member": "n = 1 in 8 formula units, Ti₇MgH₂O₁₆", "r²SCAN+rVV10": 61.8, "PBEsol": 63.1, "LDA": 45.8}], "agreement": {"margin": 1.6, "all methods": {"on_each_member's_sign": {"agree": 3, "disagree": 0}, "on_each_pair's_order": {"agree": 0, "disagree": 2, "too_close_to_tell": 1}}, "PBEsol against r²SCAN+rVV10": {"on_each_member's_sign": {"agree": 3, "disagree": 0}, "on_each_pair's_order": {"agree": 0, "disagree": 0, "too_close_to_tell": 3}, "mean_difference": 3.67, "mean_absolute_difference_as_percent_of_the_mean_size": 6.2, "mean_absolute_difference_in_changes_between_members_as_percent_of_their_mean_size": 88.9}, "LDA against r²SCAN+rVV10": {"on_each_member's_sign": {"agree": 3, "disagree": 0}, "on_each_pair's_order": {"agree": 0, "disagree": 2, "too_close_to_tell": 1}, "mean_difference": -9.73, "mean_absolute_difference_as_percent_of_the_mean_size": 16.5, "mean_absolute_difference_in_changes_between_members_as_percent_of_their_mean_size": 262.2}}}, {"quantity": "the gap, in eV", "methods_and_checks": [{"for": ["n = 0"], "about": "DFT in VASP at 0 K, in small ordered cells, from structures that the learned potential PET-MAD proposed. Each functional has its own relaxations, but for the hybrids and any G₀W₀, which are on the r²SCAN+rVV10 structures. Of the checks against measurements that bear on such cells, HSE06 passed 1 and missed none, as the members' records say."}, {"for": ["n = 1 in 16 formula units, Ti₁₅MgH₂O₃₂", "n = 1 in 8 formula units, Ti₇MgH₂O₁₆"], "about": "DFT in VASP at 0 K, in small ordered cells, from structures that the learned potential PET-MAD proposed. Each functional has its own relaxations, but for the hybrids and any G₀W₀, which are on the r²SCAN+rVV10 structures. Of the checks against measurements that bear on such cells, HSE06 passed 1 and missed none, as the members' records say. A doped cell is one arrangement in one shape of cell, either of which can decide the sign of a change."}], "members": [{"member": "n = 0", "r²SCAN+rVV10": 2.55, "PBEsol": 2.14, "LDA": 2.11, "HSE06": 3.69, "dielectric-dependent hybrid": 3.5, "G₀W₀": 3.91}, {"member": "n = 1 in 16 formula units, Ti₁₅MgH₂O₃₂", "r²SCAN+rVV10": 2.53, "PBEsol": 2.16, "LDA": 2.15, "HSE06": 3.68, "dielectric-dependent hybrid": 3.58}, {"member": "n = 1 in 8 formula units, Ti₇MgH₂O₁₆", "r²SCAN+rVV10": 2.44, "PBEsol": 2.07, "LDA": 2.07, "HSE06": 3.59, "dielectric-dependent hybrid": 3.56}], "agreement": {"margin": 0.02, "all methods": {"on_each_member's_sign": {"agree": 3, "disagree": 0}, "on_each_pair's_order": {"agree": 0, "disagree": 1, "too_close_to_tell": 2}}, "PBEsol against r²SCAN+rVV10": {"on_each_member's_sign": {"agree": 3, "disagree": 0}, "on_each_pair's_order": {"agree": 2, "disagree": 0, "too_close_to_tell": 1}, "mean_difference": -0.383, "mean_absolute_difference_as_percent_of_the_mean_size": 15.3, "mean_absolute_difference_in_changes_between_members_as_percent_of_their_mean_size": 36.4}, "LDA against r²SCAN+rVV10": {"on_each_member's_sign": {"agree": 3, "disagree": 0}, "on_each_pair's_order": {"agree": 2, "disagree": 0, "too_close_to_tell": 1}, "mean_difference": -0.397, "mean_absolute_difference_as_percent_of_the_mean_size": 15.8, "mean_absolute_difference_in_changes_between_members_as_percent_of_their_mean_size": 63.6}, "HSE06 against r²SCAN+rVV10": {"on_each_member's_sign": {"agree": 3, "disagree": 0}, "on_each_pair's_order": {"agree": 2, "disagree": 0, "too_close_to_tell": 1}, "mean_difference": 1.15, "mean_absolute_difference_as_percent_of_the_mean_size": 45.7, "mean_absolute_difference_in_changes_between_members_as_percent_of_their_mean_size": 9.1}, "dielectric-dependent hybrid against r²SCAN+rVV10": {"on_each_member's_sign": {"agree": 3, "disagree": 0}, "on_each_pair's_order": {"agree": 0, "disagree": 1, "too_close_to_tell": 2}, "mean_difference": 1.04, "mean_absolute_difference_as_percent_of_the_mean_size": 41.5, "mean_absolute_difference_in_changes_between_members_as_percent_of_their_mean_size": 154.5}}}]}